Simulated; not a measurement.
{"formula": "Y4MnIn", "space_group": "C2/m", "property": "altermagnetism and spin splitting", "method": {"name": "r²SCAN", "program": "dft", "known_error": "Its classing of a given order agreed with a second analysis for all 137 antiferromagnets in our tests, so it is as sure as the calculated order and structure."}, "notes": ["These values belong to the calculated collinear order, which may well not be the real one, and another order would have others.", "The remaining notes are on the crystal's structure and ground state.", "r²SCAN can give a metal moments that are too large, or that the real one lacks, and can choose the wrong order."], "values": {"is_altermagnet": false, "largest_spin_moment_within_a_sphere_μB": 3.43}, "structure": {"cell": {"a": 16.897, "b": 5.608, "c": 7.957, "beta": 116.8}, "sites": [["Y", "4i", 0.0229, 0, 0.7224], ["Y", "4i", 0.1712, 0, 0.2197], ["Y", "4i", 0.3504, 0, 0.0888], ["Y", "4i", 0.3904, 0, 0.5915], ["Mn", "4g", 0, 0.2827, 0], ["In", "4i", 0.1969, 0, 0.66]], "relaxed_in": "r²SCAN", "starting_structure": "a calculated one from the Alexandria database"}, "ground_state": {"method": "r²SCAN", "program": "dft", "energy_above_hull_meV_per_atom": 61, "magnetic_order": "antiferromagnetic"}, "notes_on_the_results": {"notes": ["In the calculated order, spins are opposed in all of the Mn–Mn pairs at 2.44 Å and in all at 3.17 Å. The real crystal's pattern can be another.", "It isn't an altermagnet, since a translation takes one spin's atoms to the other's, which makes the two spins' bands the same at every k-point. None of the orders that were searched is one.", "The remaining notes are on the crystal's structure and ground state.", "The crystal's relaxation began in space group C2/c with 12 atoms in the primitive cell, and didn't keep that symmetry."]}}